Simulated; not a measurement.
{"material": "amorphous Si₄₂B₃₇Al₂₁ oxynitride with 47% N", "family": "silicate glasses and oxynitrides", "design": {"base": "Si", "second": "Al", "second_percent": 21, "third": "B", "third_percent": 37, "fourth": null, "fourth_percent": 0, "nitrogen": 47}, "nominal_atomic_percent": {"Al": 8.81, "B": 15.52, "N": 27.29, "O": 30.77, "Si": 17.61}, "method": "One cell of this glass, which learned potentials quenched from the melt and DFT then relaxed. One cell's values scatter about the glass's. Springs kept the hot anions from pairing. So fast a quench leaves more disorder than a real glass has, and the composition may really crystallise or unmix. VASP then calculated the cells in r²SCAN+rVV10 at one k-point, without spin. A cell counts as relaxed if no force is over 0.15 eV/Å. A learned potential proposes how the ions follow a strain or a field, and directions in which it slides are pinned. That can leave one cell's modulus a fifth too high. The moduli are Voigt's averages, an upper bound. Neighbours are counted within 1.32 times the cation's usual distance to its three nearest anions, and their means are over the cations. The mean bond length averages each kind of bond's median. The formation energy is from the elements' crystals and molecules, whose runs had their own cutoff and k-meshes, with no correction. The electrons' responses are plain r²SCAN's. The spectrum is of independent electrons on a finer mesh, with the empty bands raised by HSE06's shift. Tauc's line is fitted where α is 30,000 to 200,000 per cm, and no gap is given where it ends well below the cells' lowest transitions. The index is at 633 nm, from ε∞ in a finite field, with that spectrum's dispersion.", "check_against_measurements": {"summary": "Against measurements on dense films and bulk glasses of oxides and oxynitrides, this method's mean error, and its root-mean-square error in a change, were: density 1% low and 5% (45 cases); Young's modulus 18% low and 21% (29 cases); index 1% high and 3% (34 cases); dielectric constant κ 3% low and 37% (76 cases); Tauc gap 13% low and 23% (31 cases, and 1 with no value). Over amorphous materials of all sorts, they were 1% high and 2% for 50 bond lengths, and 1% high and 13% for 53 coordination numbers. No formation energy or thermal conductivity was compared.", "properties": {"density": {"bar": "met", "least_change_taken_as_resolved": "12%"}, "Young's modulus": {"bar": "missed, with an error in a change of 21% (23% among films), against a bar of 11% and 64% for predicting no change", "least_change_taken_as_resolved": "26%"}, "refractive index": {"bar": "missed, with an error in a change of 4.1% among films, against a bar of 3.5% and 19% for predicting no change", "least_change_taken_as_resolved": "7%"}, "dielectric constant κ": {"bar": "missed, with an error in a change of 37% (45% among films), against a bar of 15% and 90% for predicting no change", "least_change_taken_as_resolved": "57%"}, "Tauc gap": {"bar": "missed, with an error in a change of 23%, against a bar of 9% and 39% for predicting no change", "least_change_taken_as_resolved": "26%"}, "mean bond length": {"bar": "missed, with an error in a change of 2.7% among films, against a bar of 2% and 22% for predicting no change", "least_change_taken_as_resolved": "4%"}, "mean coordination number": {"bar": "missed, with an error in a change of 13% (15% among films), against a bar of 10% and 69% for predicting no change", "least_change_taken_as_resolved": "17%"}}}, "caution": "Some of these results are doubtful; see the notes after them.", "atoms_in_the_cell": {"Al": 9, "B": 16, "N": 27, "O": 31, "Si": 17}, "density_g_per_cm3": 2.412, "youngs_modulus_gpa": 101.098, "mean_coordination": 3.571, "mean_bond_length_angstrom": 1.638, "formation_energy_ev_per_atom": -1.92, "static_dielectric_constant": 5.741, "refractive_index": 1.715, "tauc_gap_ev": 4.695, "bulk_modulus_gpa": 85.653, "shear_modulus_gpa": 38.786, "electronic_dielectric_constant": 2.879, "hse06_gap_between_levels_at_gamma_ev": 5.018, "failures": [], "structure_from_the_learned_potential": {"cubic_cell_side_angstrom": 10.676, "positions_angstrom": {"Al": [[6.266, 1.368, 6.626], [7.8, 6.812, 8.051], [4.129, 5.226, 8.058], [7.099, 3.396, 8.154], [4.115, 7.0, 3.408], [3.582, 0.448, 3.9], [3.386, 4.62, 1.791], [7.699, 4.41, 3.708], [2.438, 8.443, 4.569]], "B": [[8.438, 6.773, 2.384], [2.054, 5.709, 4.169], [5.443, 5.403, 9.938], [1.996, 8.747, 8.505], [3.74, 9.866, 9.737], [10.04, 9.855, 10.596], [9.852, 2.845, 4.424], [1.301, 5.078, 0.703], [1.448, 4.325, 7.0], [9.876, 0.854, 0.724], [0.787, 9.336, 6.471], [10.408, 3.21, 1.725], [10.261, 8.562, 8.534], [0.156, 7.184, 5.101], [6.04, 5.98, 1.619], [7.05, 8.704, 9.732]], "N": [[3.416, 0.297, 1.991], [4.46, 0.514, 10.11], [0.946, 8.256, 5.545], [7.578, 9.365, 3.531], [0.73, 9.094, 7.901], [6.689, 2.046, 0.239], [2.607, 4.549, 3.481], [0.498, 4.096, 0.944], [10.396, 3.387, 3.197], [8.858, 5.618, 3.024], [5.57, 4.12, 9.119], [2.994, 8.379, 2.868], [6.909, 9.972, 9.793], [4.426, 6.299, 9.543], [9.498, 2.143, 1.188], [7.16, 7.708, 6.596], [3.532, 8.818, 0.079], [6.167, 5.098, 0.483], [0.673, 6.028, 4.369], [9.351, 10.216, 1.137], [9.238, 4.036, 5.141], [5.165, 5.737, 6.62], [6.991, 6.924, 2.108], [4.177, 3.051, 0.961], [5.508, 7.621, 4.349], [3.142, 9.664, 8.407], [2.396, 5.895, 0.652]], "O": [[6.323, 3.196, 6.532], [10.169, 10.027, 3.642], [4.714, 5.902, 2.149], [7.297, 0.867, 5.351], [10.637, 0.416, 10.288], [4.121, 3.457, 5.483], [7.335, 3.471, 2.328], [8.748, 2.845, 7.686], [9.295, 7.842, 2.222], [0.766, 10.626, 5.991], [8.16, 5.147, 7.68], [9.995, 8.708, 9.867], [9.295, 7.879, 7.781], [3.193, 9.893, 5.327], [4.566, 8.313, 6.781], [2.956, 6.627, 4.713], [9.463, 7.215, 5.275], [6.599, 1.588, 8.388], [0.137, 4.646, 7.365], [7.553, 1.009, 2.686], [9.084, 9.816, 6.022], [2.608, 1.826, 4.172], [5.284, 0.346, 3.94], [4.867, 0.418, 6.84], [2.507, 4.708, 7.735], [9.819, 1.615, 4.93], [7.246, 7.433, 9.586], [5.388, 8.982, 1.978], [1.551, 3.629, 5.807], [6.193, 4.739, 4.38], [2.017, 7.536, 9.145]], "Si": [[3.957, 1.359, 0.845], [5.445, 4.341, 5.714], [3.791, 9.295, 1.72], [5.685, 3.469, 0.14], [6.196, 0.782, 9.778], [10.098, 0.056, 5.089], [2.715, 3.317, 4.692], [10.137, 4.975, 3.845], [6.866, 0.251, 3.934], [7.809, 2.15, 1.594], [3.967, 9.808, 6.856], [5.615, 7.312, 6.013], [9.058, 9.405, 2.602], [8.654, 8.284, 6.193], [9.324, 4.138, 6.944], [3.13, 7.13, 10.284], [6.381, 8.261, 3.06]]}}, "structure_relaxed_by_dft": {"cubic_cell_side_angstrom": 10.675, "positions_angstrom": {"Al": [[6.278, 1.369, 6.637], [7.789, 6.82, 8.049], [4.14, 5.216, 8.074], [7.104, 3.408, 8.148], [4.106, 7.022, 3.394], [3.573, 0.452, 3.9], [3.398, 4.63, 1.787], [7.717, 4.431, 3.704], [2.427, 8.444, 4.577]], "B": [[8.465, 6.77, 2.367], [2.056, 5.714, 4.171], [5.46, 5.418, 9.95], [1.994, 8.745, 8.519], [3.744, 9.864, 9.733], [10.029, 9.851, 10.59], [9.85, 2.846, 4.428], [1.288, 5.096, 0.698], [1.457, 4.333, 7.0], [9.866, 0.862, 0.711], [0.783, 9.332, 6.479], [10.406, 3.206, 1.731], [10.258, 8.553, 8.529], [0.148, 7.189, 5.096], [6.058, 5.973, 1.633], [7.037, 8.698, 9.75]], "N": [[3.429, 0.303, 1.993], [4.466, 0.515, 10.111], [0.939, 8.25, 5.558], [7.579, 9.362, 3.533], [0.731, 9.079, 7.908], [6.674, 2.037, 0.257], [2.598, 4.557, 3.469], [0.487, 4.112, 0.955], [10.424, 3.364, 3.202], [8.896, 5.597, 2.965], [5.581, 4.128, 9.117], [2.968, 8.391, 2.87], [6.929, 9.975, 9.81], [4.435, 6.304, 9.553], [9.484, 2.147, 1.19], [7.139, 7.717, 6.595], [3.533, 8.82, 0.082], [6.182, 5.095, 0.495], [0.677, 6.032, 4.37], [9.348, 10.222, 1.136], [9.229, 4.055, 5.127], [5.159, 5.728, 6.622], [7.012, 6.914, 2.117], [4.174, 3.063, 0.961], [5.504, 7.619, 4.348], [3.143, 9.658, 8.406], [2.413, 5.888, 0.668]], "O": [[6.312, 3.19, 6.535], [10.158, 10.059, 3.647], [4.722, 5.907, 2.158], [7.296, 0.869, 5.349], [10.633, 0.417, 10.274], [4.142, 3.442, 5.422], [7.317, 3.463, 2.354], [8.748, 2.848, 7.669], [9.315, 7.853, 2.235], [0.762, 10.627, 5.998], [8.155, 5.156, 7.671], [9.976, 8.702, 9.863], [9.285, 7.873, 7.767], [3.184, 9.899, 5.326], [4.536, 8.296, 6.765], [2.958, 6.64, 4.706], [9.444, 7.227, 5.245], [6.604, 1.596, 8.395], [0.14, 4.651, 7.36], [7.552, 0.994, 2.688], [9.074, 9.816, 6.02], [2.588, 1.822, 4.165], [5.275, 0.324, 3.945], [4.901, 0.388, 6.851], [2.519, 4.7, 7.743], [9.813, 1.632, 4.967], [7.228, 7.423, 9.586], [5.374, 8.943, 1.986], [1.562, 3.643, 5.798], [6.226, 4.771, 4.398], [2.013, 7.531, 9.161]], "Si": [[3.97, 1.364, 0.847], [5.449, 4.34, 5.707], [3.781, 9.296, 1.721], [5.689, 3.471, 0.141], [6.199, 0.78, 9.777], [10.091, 0.073, 5.11], [2.71, 3.32, 4.67], [10.164, 4.97, 3.815], [6.859, 0.245, 3.936], [7.798, 2.149, 1.607], [3.96, 9.804, 6.855], [5.6, 7.299, 6.011], [9.061, 9.418, 2.604], [8.633, 8.284, 6.18], [9.326, 4.149, 6.932], [3.132, 7.125, 10.291], [6.393, 8.248, 3.065]]}}, "notes_on_the_results": {"known_limit": "Over the 6 cells of amorphous Si₄₂B₃₇Al₂₁ oxynitride with 47% N, 6 of the 92 B atoms have only two neighbours. The learned potential's fast quench often leaves such atoms, so boron's coordination here, and the properties that depend on it, needn't be a real glass's."}, "run_times": ["melt and quench on the learned potential PET-MAD-S 1.6 (with VASP's single points, to correct its pressure), 6 runs (98 to 100 atoms): 7,083 to 8,853 s each on 4 vCPUs (AMD EPYC).", "r²SCAN+rVV10 relaxation in VASP, 6 runs (98 to 100 atoms): 275 to 620 s each on 16 vCPUs (AMD EPYC, Intel Xeon).", "r²SCAN response to a field in VASP, 4 runs (98 to 100 atoms): 802 to 1,336 s each on 16 vCPUs (AMD EPYC).", "r²SCAN+rVV10 force constants in VASP, 4 runs (98 to 100 atoms): 413 to 585 s each on 16 vCPUs (AMD EPYC).", "r²SCAN+rVV10 elastic constants in VASP, 6 runs (98 to 100 atoms): 488 to 1,111 s each on 16 vCPUs (AMD EPYC, Intel Xeon).", "HSE06 levels in VASP, 4 runs (98 to 100 atoms): 80 to 176 s each on 16 vCPUs (AMD EPYC, Intel Xeon).", "r²SCAN optical spectrum in VASP, 4 runs (98 to 100 atoms): 319 to 733 s each on 16 vCPUs (AMD EPYC, Intel Xeon)."]}